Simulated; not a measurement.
{"formula": "La2Rh3PdP4", "space_group": "P-4m2", "property": "plasma frequency and Fermi velocity", "method": {"name": "r²SCAN", "program": "The DFT code and BoltzTraP2 26.3.1", "known_error": "In our tests on 28 metals, its plasma frequencies missed the measured ones by 13% in the median and were mostly too high, most of all in the magnets Fe and FeSn, at 1.7 and 2.6 times the measured."}, "notes": ["BoltzTraP2 interpolated the bands from 288 irreducible k-points. The sums over the Fermi surface are at 300 K, without spin–orbit coupling. The plasma frequency is Drude's, unscreened. All electrons are taken to have one mean free path λ, which isn't calculated. Correlations that make electrons heavier are left out.", "These are the figures of the magnetic order that is given, and can change much with that order."], "caution": "The crystal's structure or ground state is in some doubt; see the notes after the results.", "values": {"plasma_frequency_eV": 3.65, "rms_fermi_velocity_1e5_m_per_s": 4.38, "resistivity_times_mean_free_path_1e-16_ohm_m2": 17.0, "lowest_plasma_frequency_eV": 2.22, "highest_plasma_frequency_eV": 4.19, "resistivity_times_mean_free_path_along_best_axis_1e-16_ohm_m2": 12.9, "resistivity_times_mean_free_path_along_worst_axis_1e-16_ohm_m2": 47.7, "spin_polarisation_of_current_percent": 7}, "structure": {"cell": {"a": 4.252, "c": 9.529}, "sites": [["La", "2g", 0, 0.5, 0.2573], ["Rh", "1a", 0, 0, 0], ["Rh", "2g", 0, 0.5, 0.6074], ["Pd", "1b", 0.5, 0.5, 0], ["P", "1c", 0.5, 0.5, 0.5], ["P", "1d", 0, 0, 0.5], ["P", "2g", 0, 0.5, 0.8617]], "relaxed_in": "r²SCAN", "starting_structure": "a calculated one from the Alexandria database"}, "ground_state": {"method": "r²SCAN", "program": "dft", "energy_above_hull_meV_per_atom": 21, "magnetic_order": "ferromagnetic", "kind_of_order_is_decided_in_this_method": false}, "notes_on_the_results": {"notes": ["The plasma frequency is 4.19 eV in the ab plane and 2.22 along c, with a root mean square of 3.65.", "The resistivity times λ is 12.9 × 10⁻¹⁶ Ω m² in the ab plane and 47.7 along c, with a harmonic mean of 17.0.", "The mean plasma frequency is 2.68 eV for the majority spin and 2.48 eV for the minority spin, which add in squares. In these sums the two spins have 0.24 and 0.22 states per eV and atom, with root-mean-square velocities of 4.46 and 4.29 × 10⁵ m/s. With one relaxation time, the current's spin polarisation is 7%, in favour of the majority spin.", "The remaining notes are on the crystal's structure and ground state.", "The magnetic order is undecided, since the lowest states are too close to rank with confidence. DFT often gives a metal weak moments that the real one lacks, so this one's may not be real."]}, "run_times": {"this_property": ["r²SCAN single point with band energies, 5 runs (10 atoms, 512 k-points, spin-polarised): from 26 s (bands at 126 k-points) to 60 s (bands at 320 k-points) on 16 vCPUs (AMD EPYC), summing to 3.4 min.", "BoltzTraP2, band interpolation and Boltzmann transport, 3 runs (10 atoms, 13 bands): from 5 s (56 irreducible k-points) to 8 s (288 irreducible k-points) on 4 vCPUs (AMD EPYC), summing to 20 s.", "Together these used 56 vCPU-minutes."]}}